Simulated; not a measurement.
{"formula": "FeS2O6", "space_group": "P-1", "property": "magnetic ordering temperature, exchange couplings and magnons", "method": {"name": "r²SCAN+U (U = 2.5 eV on Fe) fit to collinear orders' energies, with a classical Monte Carlo", "program": "The DFT code and UppASD 6.0.2", "known_error": "On oxides and fluorides with a U it was mostly too low, and came within a quarter of the measured ordering temperature for 7 of 9 in our first test but only 1 of 11 in a second, where it gave 0.1 to 2 times the measured one, and it was far too high for a ferromagnetic iodide."}, "notes": ["The couplings are from the energies of collinear orders, with the relaxed crystal held. 16 runs were made, in cells of up to 36 atoms. The k-meshes have 18 to 48 points.", "The magnons are from linear spin-wave theory without anisotropy.", "The Curie–Weiss temperature is much rougher than an ordering temperature, and can have the wrong sign where couplings compete.", "A coupling's neighbours are the number of such pairs that an atom of its first site has, on average.", "With the same couplings, quantum spins S would have mean-field and Curie–Weiss temperatures (S + 1)/S times as large as these classical ones.", "With a U the couplings and magnons may still be too strong. Classical spins order too low, which can hide that in the temperature.", "The remaining notes are on the crystal's structure and ground state.", "In our tests on oxides, the gap in r²SCAN with a U missed measured ones by 0.5 eV on average, and was about as often too wide as too narrow.", "r²SCAN+U can choose the wrong magnetic order, or give one to a crystal that really has none."], "structure": {"cell": {"a": 6.4, "b": 6.517, "c": 6.79, "alpha": 94.1, "beta": 113.14, "gamma": 90.17}, "sites": [["Fe", "2i", 0.1126, 0.3531, 0.2089], ["S", "2i", 0.0712, 0.8602, 0.2977], ["S", "2i", 0.3385, 0.6282, 0.6704], ["O", "2i", 0.0383, 0.6727, 0.144], ["O", "2i", 0.1678, 0.0292, 0.2264], ["O", "2i", 0.2036, 0.7051, 0.7891], ["O", "2i", 0.2457, 0.4326, 0.5461], ["O", "2i", 0.3372, 0.7906, 0.5126], ["O", "2i", 0.4228, 0.3817, 0.1864]], "relaxed_in": "r²SCAN+U (U = 2.5 eV on Fe)", "starting_structure": "a calculated one from the Alexandria database"}, "values": {"neel_temperature_K": 9.5, "mean_field_temperature_K": 16, "curie_weiss_temperature_K": -13, "model_keeps_the_order": true, "magnon_bandwidth_meV": 2.5, "fastest_magnon_speed_km_per_s": 1.3, "slowest_magnon_speed_km_per_s": 0.47, "mean_spins_with_what_they_induce_μB": {"Fe": 4.0}, "chief_couplings": [{"pair": "Fe–Fe", "distance_Å": 3.37, "neighbours": 1, "spins": "parallel", "J_meV": 0.82}, {"pair": "Fe–Fe", "distance_Å": 4.98, "neighbours": 1, "spins": "parallel", "J_meV": -0.39}, {"pair": "Fe–Fe", "distance_Å": 5.12, "neighbours": 1, "spins": "opposed", "J_meV": 0.05}, {"pair": "Fe–Fe", "distance_Å": 5.23, "neighbours": 1, "spins": "opposed", "J_meV": -1.46}, {"pair": "Fe–Fe", "distance_Å": 6.4, "neighbours": 2, "spins": "opposed", "J_meV": -0.95}, {"pair": "Fe–Fe", "distance_Å": 6.52, "neighbours": 2, "spins": "opposed", "J_meV": -0.16}, {"pair": "Fe–Fe", "distance_Å": 6.78, "neighbours": 1, "spins": "opposed", "J_meV": -0.04}]}, "ground_state": {"method": "r²SCAN+U", "program": "dft", "energy_above_hull_meV_per_atom": 71, "magnetic_order": "antiferromagnetic"}, "notes_on_the_results": {"notes": ["They are fitted to E = −Σ J e·e over pairs of unit vectors, so a positive J favours parallel spins. There are 7 couplings, out to 6.8 Å, which take in those of longer bonds. The fit misses the energies by 0.00 meV per spin, where those energies span 4.1 meV per spin.", "All of one atom's couplings add up to: Fe +4.11 meV. In such a sum each counts as positive where it favours this order. In the model, parallel spins lie 3.7 meV per spin above this order, with the structure held.", "In the model this order is stable against every small turn, so no spiral, canting or other order lies lower."]}, "run_times": {"this_property": ["r²SCAN+U single point, 16 runs (spin-polarised): from 10 s to 25 s (both of those: 36 atoms, 18 k-points) on 16 vCPUs (AMD EPYC), summing to 4.0 min.", "UppASD, classical Heisenberg Monte Carlo temperature scan with the model's ground state and spin waves (4 spins and 18 couplings per cell, supercells of some thousands of spins): 25 s on 16 vCPUs (AMD EPYC).", "Together these used 70 vCPU-minutes."]}}